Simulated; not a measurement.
{"formula": "Fe4ZnGe", "space_group": "C2/m", "property": "plasma frequency and Fermi velocity", "method": {"name": "r²SCAN", "program": "The DFT code and BoltzTraP2 26.3.1", "known_error": "In our tests on 28 metals, its plasma frequencies missed the measured ones by 13% in the median and were mostly too high, most of all in the magnets Fe and FeSn, at 1.7 and 2.6 times the measured."}, "notes": ["BoltzTraP2 interpolated the bands from 1458 irreducible k-points. The sums over the Fermi surface are at 300 K, without spin–orbit coupling. The plasma frequency is Drude's, unscreened. All electrons are taken to have one mean free path λ, which isn't calculated. Correlations that make electrons heavier are left out.", "These are the figures of the magnetic order that is given, and can change much with that order.", "The remaining notes are on the crystal's structure and ground state.", "r²SCAN puts the magnetic metals Cr, Fe and Co too low in energy beside many of their compounds, so one that has been made can seem unstable, most of all where that element is among its competing phases.", "r²SCAN can give a metal moments that are too large, or that the real one lacks, and can choose the wrong order."], "structure": {"cell": {"a": 8.714, "b": 4.085, "c": 5.09, "beta": 125.5}, "sites": [["Fe", "4i", 0.3319, 0, 0.654], ["Fe", "4i", 0.3348, 0, 0.155], ["Zn", "2a", 0, 0, 0], ["Ge", "2c", 0, 0, 0.5]], "relaxed_in": "r²SCAN", "starting_structure": "a calculated one from the Alexandria database"}, "values": {"plasma_frequency_eV": 5.29, "rms_fermi_velocity_1e5_m_per_s": 6.74, "resistivity_times_mean_free_path_1e-16_ohm_m2": 13.1, "lowest_plasma_frequency_eV": 4.81, "highest_plasma_frequency_eV": 5.76, "resistivity_times_mean_free_path_along_best_axis_1e-16_ohm_m2": 11.7, "resistivity_times_mean_free_path_along_worst_axis_1e-16_ohm_m2": 14.6, "spin_polarisation_of_current_percent": 68}, "ground_state": {"method": "r²SCAN", "program": "dft", "energy_above_hull_meV_per_atom": 43, "magnetic_order": "ferromagnetic"}, "notes_on_the_results": {"notes": ["The plasma frequency is 5.76 eV along b, 5.25 at 9° from a and 4.81 at 9° from the normal to the ab plane, with a root mean square of 5.29.", "The resistivity times λ is 11.7 × 10⁻¹⁶ Ω m² along b, 13.3 along a and 14.6 normal to the ab plane, with a harmonic mean of 13.1.", "The mean plasma frequency is 4.85 eV for the majority spin and 2.11 eV for the minority spin, which add in squares. In these sums the two spins have 0.18 and 0.11 states per eV and atom, with root-mean-square velocities of 7.91 and 4.31 × 10⁵ m/s. With one relaxation time, the current's spin polarisation is 68%, in favour of the majority spin.", "The remaining notes are on the crystal's structure and ground state.", "The crystal's relaxation began in space group P-1 with 6 atoms in the primitive cell, and ended within 0.03 Å of the higher symmetry of space group C2/m."]}, "run_times": {"this_property": ["r²SCAN single point with band energies, 4 runs (6 atoms, 1,200 k-points, spin-polarised): from 29 s (bands at 729 k-points) to 32 s (bands at 542 k-points) on 16 vCPUs (AMD EPYC), summing to 2.0 min.", "BoltzTraP2, band interpolation and Boltzmann transport, 2 runs (6 atoms, 9 bands): 17 s (542 irreducible k-points) and 22 s (1,458 irreducible k-points) on 4 vCPUs (AMD EPYC).", "Together these used 34 vCPU-minutes."]}}